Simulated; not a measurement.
{"formula": "MgCu4In", "space_group": "F-43m", "property": "phonon-limited electrical resistivity", "method": {"name": "Harmonic phonons and their coupling to the electrons by linear response in r²SCAN, without spin–orbit coupling, and then the Boltzmann equation, whose result our own script scales to the converged plasma energy", "program": "dft", "known_error": "In our tests it gave 0.35 to 1.6 times the measured resistivities of 37 compounds, and typically 0.85 times."}, "notes": ["The mesh of phonons stands for a supercell 12 Å wide. The electrons' smearing of 0.4 eV, with which the phonons were calculated, can hide a weak charge-density wave. For the sums over the Fermi surface, the phonons and their coupling were interpolated onto a much denser mesh.", "The wire is a square one along an edge of the cubic cell, whose walls scatter every electron diffusely. Wires in other directions may differ: in our two tests on cubic metals, they gave up to 7% more in NiAl, and about twice as much in ReO₃.", "In our tests on 20 superconductors, λ in r²SCAN was typically 1.5 times the value inferred from experiment."], "values": {"resistivity_300K_microohm_cm": 9.0, "resistivity_rise_300K_percent_per_K": 0.36, "resistivity_77K_microohm_cm": 1.6, "resistivity_of_8nm_wire_along_best_of_three_axes_300K_microohm_cm": 20, "current_weighted_mean_free_path_300K_nm": 11, "drude_lifetime_300K_fs": 11, "electronic_thermal_conductivity_by_wiedemann_franz_300K_W_per_m_K": 82, "plasma_energy_eV": 6.9, "root_mean_square_fermi_speed_1e6_m_per_s": 0.77, "states_of_both_spins_at_fermi_level_per_eV_per_atom": 0.44, "electron_phonon_coupling_lambda": 0.37, "transport_electron_phonon_coupling": 0.37, "phonon_energy_below_which_half_of_the_transport_coupling_lies_meV": 13, "phonon_energy_below_which_half_of_the_resistivity_at_77K_lies_meV": 12}, "structure": {"cell": {"a": 6.987}, "sites": [["Mg", "4a", 0, 0, 0], ["Cu", "16e", 0.6253, 0.6253, 0.6253], ["In", "4c", 0.25, 0.25, 0.25]], "relaxed_in": "r²SCAN", "starting_structure": "a calculated one from the Materials Project"}, "ground_state": {"method": "r²SCAN", "program": "dft", "energy_above_hull_meV_per_atom": 0, "magnetic_order": "none"}, "notes_on_the_results": {"notes": ["In μΩ cm, the resistivity is 1207 times the transport coupling, λ_tr, over the square of the plasma energy in eV, times 0.97 for how fully 300 K excites the phonons, and times 0.99 for the rest: the current favours the states that scatter least, and the bands change within kT of the Fermi level. The rise with temperature and the value at 77 K are by Ziman's formula, which at 77 K lay 10 to 80% above the full Boltzmann equation in our tests.", "The mean free path isn't scaled to the converged plasma energy, and its convergence with the mesh for the Fermi surface wasn't checked. With an eighth of the points on the mesh for the Fermi surface, the resistivity comes out 8% lower, and the wire's differs by 7%. That is usually mostly the coarser mesh's own error, and no error bar. The full mesh's density of states is within 3% of the converged one. The phonons' own mesh wasn't refined. At q = (0.5, 0.5, 0.5) in the reciprocal axes of the cell that is given, where a distortion would double the primitive cell, the phonons are merely interpolated, so an instability there could be missed."]}, "run_times": {"this_property": ["r²SCAN single point, 2 runs (6 atoms): 5 s (5×5×5 k-mesh) and 8 s (1,024 k-points) on 4 vCPUs (AMD EPYC).", "r²SCAN relaxation (6 atoms, 432 k-points, 2 steps): 6 s on 4 vCPUs (AMD EPYC).", "r²SCAN DFPT electron–phonon coupling with its ground state, Boltzmann resistivity and Eliashberg equations (6 atoms, 432 k-points, 16-point q-mesh, 8,192-point fine k- and q-mesh): 31 min on 16 vCPUs (AMD EPYC).", "Together these used 8.3 vCPU-hours."]}}